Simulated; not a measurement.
{"formula": "Hf2Pt9Au", "space_group": "P4/mmm", "property": "relaxed structure and formation energy", "method": {"name": "r²SCAN", "program": "our DFT code", "known_error": "On alloys and other crystals with few anions or none in our tests, it missed measured formation enthalpies by 0.05 eV per atom and volumes by 1.5% on average. Its competing phases and elements may have used any of our builds. Put on one zero, their energies agreed within 0.13 meV per atom in nine of ten, but about one magnetic run in fifty ended in another state."}, "notes": ["A learned potential took the relaxation's first steps, and DFT finished it. No distortion of lower symmetry was looked for, except any that an order of spins or orbitals brings, so the crystal may be unstable against one.", "The values with spin–orbit coupling rest on a further run, with no atom moved. All the others leave it out. In our tests on six compounds, our DFT code and VASP differed by 0.01 eV per atom on average in the coupling's effect on the formation energy.", "The hull is built from a list of measured and predicted phases of these elements, in the same method. Most of those were relaxed by a learned potential and then loosely by DFT, which in a few left the potential's cell as it was.", "In our tests the cohesive energies of 22 transition metals missed by 0.4 eV per atom on average, and a compound carries its elements' errors in proportion.", "The states at the Fermi level are averaged over about 0.1 eV.", "A label such as Pt1 counts that element's sites, in the structure's order.", "The formation energy is relative to hcp Hf, fcc Pt and fcc Au.", "Our list of phases has no other structure of this formula, so none was compared."], "structure": {"cell": {"a": 3.985, "c": 12.095}, "sites": [["Hf", "2g", 0, 0, 0.3294], ["Pt", "1c", 0.5, 0.5, 0], ["Pt", "2e", 0, 0.5, 0.5], ["Pt", "2h", 0.5, 0.5, 0.3359], ["Pt", "4i", 0, 0.5, 0.1718], ["Au", "1a", 0, 0, 0]], "relaxed_in": "r²SCAN", "before_relaxation": {"source": "a calculated one from the Alexandria database", "space_group": "P4/mmm", "cell": {"a": 4.025, "c": 12.12}, "sites": [["Hf", "2g", 0, 0, 0.3292], ["Pt", "1c", 0.5, 0.5, 0], ["Pt", "2e", 0, 0.5, 0.5], ["Pt", "2h", 0.5, 0.5, 0.3357], ["Pt", "4i", 0, 0.5, 0.1719], ["Au", "1a", 0, 0, 0]]}}, "values": {"formation_energy_eV_per_atom": -0.778, "energy_above_hull_meV_per_atom": 11, "cohesive_energy_eV_per_atom": 6.38, "band_gap_eV": 0.0, "states_at_fermi_level_per_eV_per_atom": 0.64, "unenhanced_sommerfeld_coefficient_mJ_per_K2_per_mol_of_atoms": 1.51, "density_g_per_cm3": 19.96, "volume_Å3_per_atom": 16.01, "magnetic_order": "none", "formation_energy_with_spin_orbit_eV_per_atom": -0.754, "band_gap_with_spin_orbit_eV": 0.0, "states_at_fermi_level_with_spin_orbit_per_eV_per_atom": 0.65, "dimensions_of_bonding": 3, "is_polar": false, "nearest_neighbours_Å": {"Hf–Pt": 2.76, "Pt–Pt": 2.81, "Pt–Au": 2.82}, "neighbours": {"Hf": "12 Pt (4 at 2.76, 4 at 2.82 and 4 at 2.87 Å) [cuboctahedron]", "Pt1": "4 Au at 2.82 Å and 8 Pt at 2.88 Å [cuboctahedron]", "Pt2": "8 Pt (4 at 2.81 and 4 at 2.82 Å) and 4 Hf at 2.87 Å [cuboctahedron]", "Pt3": "8 Pt at 2.81 Å and 4 Hf at 2.82 Å [cuboctahedron]", "Pt4": "2 Hf at 2.76 Å, 8 Pt (2 at 2.81, 4 at 2.82 and 2 at 2.88 Å) and 2 Au at 2.88 Å [cuboctahedron]", "Au": "12 Pt (4 at 2.82 and 8 at 2.88 Å) [cuboctahedron]"}, "shortest_distances_of_other_pairs_Å": {"Hf–Au": 3.98, "Hf–Hf": 3.99, "Au–Au": 3.99}, "lowest_mixture_of_other_formulas": [{"formula": "HfPt3", "space_group": "P6_3/mmc", "share_of_atoms": 0.467, "formation_energy_eV_per_atom": -1.15, "structure_is_from": "the Materials Project"}, {"formula": "HfPt8", "space_group": "I4/mmm", "share_of_atoms": 0.45, "formation_energy_eV_per_atom": -0.561, "structure_is_by_analogy": true}, {"formula": "Au", "share_of_atoms": 0.083}], "energy_above_that_mixture_meV_per_atom": 11}, "notes_on_the_results": {"notes": ["The relaxed crystal is itself among the listed phases, one from Alexandria.", "No lower state came from starting with parallel or opposed spins."]}, "run_times": {"relaxation_and_ground_state": ["The learned potential PET-MAD, first guess at the structure, which DFT may not use (12 atoms): 14 s on 4 vCPUs (Intel Xeon).", "Our DFT code, r²SCAN single point, 10 runs (12 atoms): from 11 s (196 k-points, light settings) to 44 s (243 k-points, spin-polarised, light settings) on 4 vCPUs, summing to 4.3 min.", "Our DFT code, r²SCAN single point, 2 runs (spin-polarised, light settings): 9 s (12 atoms, 243 k-points) and 14 s (24 atoms, 98 k-points) on 16 vCPUs (AMD EPYC).", "Our DFT code, r²SCAN relaxation (12 atoms, 243 k-points, 5 steps): 12 s on 16 vCPUs (AMD EPYC).", "Our DFT code, r²SCAN single point with band energies (12 atoms, 256 k-points, bands at 126 k-points): 12 s on 16 vCPUs (AMD EPYC).", "Our DFT code, r²SCAN single point with density of states (12 atoms, 150 k-points, 1,200-point k-mesh for the density of states): 11 s on 16 vCPUs (AMD EPYC).", "Our DFT code, r²SCAN+SOC single point with density of states (12 atoms, 150 k-points, 1,200-point k-mesh for the density of states): 41 s on 16 vCPUs (AMD EPYC).", "Together these used 44 vCPU-minutes."]}}